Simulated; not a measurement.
{"formula": "InSe", "space_group": "Pnnm", "property": "refractive index and optical absorption", "method": {"name": "r²SCAN+rVV10 by independent particles, moved to HSE06's gap, without excitons, local fields, phonons or spin–orbit coupling", "program": "dft", "known_error": "In our tests on 54 crystals with direct gaps over 1.2 eV, it missed the refractive index measured below the gap by 3% on average, while Abbe numbers were about a quarter too high, and absorption near the edge was often only half the measured."}, "notes": ["The onsets share the error of HSE06's gap. In our tests on 150 semiconductors to which it gave 1 to 4 eV, HSE06 missed the measured gap by 0.3 eV on average, and was up to about 1 eV too narrow in ionic ones.", "Coordinates of k are in the reciprocal axes of the conventional cell."], "caution": "Some of these results are doubtful; see the notes after them.", "structure": {"cell": {"a": 4.604, "b": 11.074, "c": 4.125}, "sites": [["In", "4g", 0.114, 0.1176, 0], ["Se", "4g", 0.016, 0.6497, 0]], "relaxed_in": "r²SCAN+rVV10", "starting_structure": "a calculated one from the Alexandria database"}, "values": {"refractive_index_at_long_wavelengths": 3.21, "electronic_permittivity": 10.3, "refractive_index_at_589_nm": 4.0, "refractive_index_at_589_nm_by_polarisation": {"along a": 3.78, "along b": 4.62, "along c": 3.54}, "birefringence_at_long_wavelengths": 0.499, "birefringence_at_589_nm": 1.077, "abbe_number": null, "onset_of_direct_absorption_at_1_per_μm_eV": 1.86, "onset_above_band_gap_eV": 0.69, "onset_of_direct_absorption_at_10_per_μm_eV": 2.22, "direct_absorption_at_589_nm_per_μm": 7.9, "efficiency_of_an_ideal_solar_cell_0.5_μm_thick_by_direct_absorption_percent": 14.0}, "measured": ["Measured on InSe (phase not stated): electronic permittivity 6.2 (in the basal plane).", "Measured on InSe (layered, R3m): electronic permittivity 7.34 (in the basal plane, reflectivity)."], "ground_state": {"method": "r²SCAN+rVV10", "program": "dft", "energy_above_hull_meV_per_atom": 16, "magnetic_order": "none"}, "notes_on_the_results": {"notes": ["Every transition is moved up by 0.31 eV, which makes the least direct gap 1.86 eV, as in HSE06. The band gap in HSE06 is 1.17 eV, and without phonons nothing is absorbed between the two.", "The transition across r²SCAN+rVV10's least direct gap, at a point near k = (0, 0.28, 0), is allowed: its Kane energy 2|p|²/m is 4.80 eV, as a mean over polarisations (0.00 along a, 14 along b and 0.00 along c).", "Some polarisation reaches 1 per μm at 1.86 eV, and at 2.17 eV all of them do, a spread of 0.31 eV. By axis, it is first reached at 1.89 eV along a, 1.86 eV along b and 2.17 eV along c.", "Up to 9 eV, the mean ε₂, smoothed, has a peak of 19 at 3.6 eV.", "Light of 589 nm lies above the direct gap, so the index there is the real part of a complex one, which we haven't tested and which can change fast with the wavelength. The mean index rises by 0.3162 from 656 to 486 nm, for an Abbe number of 9.5, which doesn't count, since the crystal absorbs at or near those wavelengths.", "Sunlight (AM1.5G) offers 41.4 mA/cm² above the band gap of 1.17 eV, of which a film 500 nm thick on a mirror, with no reflection at its front, absorbs 17.7 by direct transitions. With only the radiative loss of a perfect absorber with that gap, a film's efficiency would be 14.0%. With so indirect a gap a real film also absorbs with a phonon's help, as silicon does, and could be far more efficient.", "The remaining notes are on the crystal's structure and ground state.", "The crystal lies 16 meV per atom above another structure of this formula, one from the Materials Project in space group R3m.", "At its size, the gap in r²SCAN+rVV10 is typically 20 to 40% too narrow, by our tests, and can be under half the real one."]}, "run_times": {"this_property": ["HSE06 single point with band energies (8 atoms, 72 k-points, bands at 8 k-points): 30 s on 16 vCPUs (AMD EPYC).", "r²SCAN+rVV10 single point with independent-particle optics, 2 runs (8 atoms, 80 k-points): 16 s (1 k-point for the optics, 15 empty bands) and 3.0 min (39 empty bands) on 4 vCPUs (AMD EPYC).", "Together these used 21 vCPU-minutes."]}}